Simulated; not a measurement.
{"formula": "Hf2Ni21B6", "space_group": "Fm-3m", "property": "orbital make-up of the electronic states", "method": {"name": "r²SCAN, with Löwdin's projections of the states", "program": "our DFT code", "known_error": "In our tests on 61 crystals, our DFT code and VASP agreed within 0.05 eV on a centre and 1 point on a share nine times in ten, but another choice of orbitals often changes a share by 10 to 60% of itself, and typically moves a centre by 0.1 eV, or by 0.3 for an early metal's d and 0.7 for a metal's p."}, "notes": ["Our DFT code projects the states on free atoms' orbitals, made orthogonal by Löwdin's method, and our own script averages over energy, so counts and shares are approximate.", "A shell's centre is the mean energy of the middle 80% of its filled states, over all its element's atoms, and its marks are the means around their 10% and 90% points. Its count includes its share of the bonds, so a formally empty shell has one too.", "Energies are from the Fermi level, and states are counted down to −12 eV, or −17 for Hf 5d and B 2p. A shell may have gaps between its marks, so its centre is a mean and needn't be a level. Weight in a distant band can pull a mark far out, and the centre too.", "Densities of states are of both spins, and are converged to about 5%, except beside narrow peaks and in dips. Those at the Fermi level are averaged over about 0.1 eV, so beside a steep edge they take in its tail.", "The rest of the states lies in shells that aren't named, such as most elements' outer s, or in no orbital, as between the atoms. Most metals' empty p shells aren't projected on, so their neighbours' counts and shares take in part of that weight.", "These states are calculated without spin–orbit coupling, which would split Hf 5d."], "structure": {"cell": {"a": 10.479}, "sites": [["Hf", "8c", 0.25, 0.25, 0.25], ["Ni", "4a", 0, 0, 0], ["Ni", "32f", 0.3858, 0.3858, 0.3858], ["Ni", "48h", 0, 0.1696, 0.1696], ["B", "24e", 0.2689, 0, 0]], "relaxed_in": "r²SCAN", "starting_structure": "a calculated one from the Materials Project"}, "values": {"filled_shells": {"Hf 5d": {"electrons_per_atom": 3.1, "centre_eV": -3.26, "lower_mark_eV": -5.8, "upper_mark_eV": -1.2}, "Ni 3d": {"electrons_per_atom": 8.8, "centre_eV": -2.21, "lower_mark_eV": -4.3, "upper_mark_eV": -0.6}, "B 2p": {"electrons_per_atom": 2.8, "centre_eV": -4.82, "lower_mark_eV": -6.7, "upper_mark_eV": -2.3}}, "states_at_the_fermi_level_per_eV_per_atom": 0.66, "mean_states_per_eV_per_atom_in_ranges_from_the_fermi_level": {"−1.5 to 0 eV": 1.55, "−0.3 to 0 eV": 0.72, "0 to 0.3 eV": 0.55, "0 to 1.5 eV": 0.35}, "shares_at_the_fermi_level_percent": {"Ni 3d": 78, "B 2p": 8, "Hf 5d": 4, "the rest": 9}, "states_at_the_fermi_level_per_eV_per_atom_of_its_element": {"Hf 5d": 0.38, "Ni 3d": 0.71, "B 2p": 0.26}}, "ground_state": {"method": "r²SCAN", "program": "our DFT code", "energy_above_hull_meV_per_atom": 0, "magnetic_order": "none"}, "notes_on_the_results": {"notes": ["Within 1.5 eV of the Fermi level the density of states, per eV and atom and averaged over about 0.1 eV, is highest (2.60) at −1.25 eV. It stays above half of that from −2.38 to −0.93 eV, which reaches beyond those 1.5 eV. Within 1.5 eV of the Fermi level it is lowest (0.096) at +1.05 eV."]}, "run_times": {"this_property": ["Our DFT code, r²SCAN single point with density of states (29 atoms, 6×6×6 k-mesh, 11×11×11 k-mesh for the density of states): 47 s on 16 vCPUs (AMD EPYC)."]}}